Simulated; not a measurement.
{"formula": "Cu3In2GaSe6", "space_group": "C2", "property": "point defect", "of": {"defect": "Se vacancy", "site": ["Se", "4c", 0.2306, 0.3798, 0.4897]}, "method": {"name": "r²SCAN supercell at one k-point, searched from several starting structures in PBEsol, corrected for its size, and set against HSE06's band edges", "program": "VASP 6.6.1, with our DFT code for the band edges and the permittivity, and pydefect 0.10.1 for the correction", "known_error": "Seven anion vacancies' levels were 0.6 eV from measured ones on average; formation energies were 0.5 eV off for Schottky and Frenkel pairs, nearly all in halides, and a like calculation of neutral oxygen vacancies was 0.8 eV off."}, "notes": ["The remaining notes are on the crystal's structure and ground state.", "r²SCAN puts Cu's and Ag's filled d levels too high, so such a compound's gap is typically 0.6 to 1.1 eV too narrow, and can close."], "values": {"host_band_gap_eV": 0.95, "stable_charges": [0], "transition_levels": [], "formation_energy_with_fermi_level_at_valence_band_top_eV": {"0": 1.25, "-1": 2.69, "-2": 4.13}, "formation_energy_with_fermi_level_in_mid_gap_eV": 1.25, "growth_for_these_energies": {"favours_the_defect": "most", "chemical_potentials_from_elements_at_0_K_eV": {"Se": -0.87}, "in_equilibrium_with": ["elemental Cu", "solid CuInSe₂ from the Materials Project", "solid InSe from the Materials Project"]}, "opposite_growth": {"chemical_potentials_from_elements_at_0_K_eV": {"Se": 0.0}, "in_equilibrium_with": ["elemental Se"], "adds_to_formation_energy_eV": 0.87}}, "structure": {"cell": {"a": 8.107, "b": 11.491, "c": 12.828, "beta": 108.41}, "sites": [["Cu", "2a", 0, 0, 0], ["Cu", "2b", 0, 0.2508, 0.5], ["Cu", "4c", 0.1661, 0.502, 0.3288], ["Cu", "4c", 0.1717, 0.7517, 0.8412], ["In", "2a", 0, 0.501, 0], ["In", "2b", 0, 0.7516, 0.5], ["In", "4c", 0.1656, 1.0014, 0.3295], ["Ga", "4c", 0.1659, 0.2509, 0.8318], ["Se", "4c", 0.0745, 0.6287, 0.6802], ["Se", "4c", 0.0765, 0.8686, 0.1552], ["Se", "4c", 0.089, 0.3692, 0.1752], ["Se", "4c", 0.0968, 0.1321, 0.6652], ["Se", "4c", 0.2306, 0.3798, 0.4897], ["Se", "4c", 0.2326, 0.1303, -0.0034]], "relaxed_in": "r²SCAN", "starting_structure": "a calculated one from the Materials Project"}, "ground_state": {"method": "r²SCAN", "program": "our DFT code", "energy_above_hull_meV_per_atom": 4, "magnetic_order": "none"}, "notes_on_the_results": {"notes": ["Charges from +2 to −2 were calculated, in a supercell of 72 atoms whose images lie 11.5 Å apart. There, at one mean-value k-point, away from Γ, VASP relaxed 15 defect structures with PBEsol, and then, with r²SCAN, the best at each charge that the defect held. A relaxation stops, often at its first step in the second functional, once it is predicted to gain under 4 meV more in the first or 8 meV in the second, and that gain is counted. One that runs out of steps may have up to 50 meV left. The size correction (after Kumagai and Oba) uses a static permittivity of 11.7 to 12.3 by axis, from our DFT code's perturbation theory with r²SCAN. That functional gives this crystal a direct gap of only 0.20 eV, so the permittivity is a rough one, from a coarse k-mesh that avoids the points of high symmetry. Of three sites it is on the one that is lowest at a charge of +2, by 0.35 and 0.57 eV in PBEsol. Its other charges were started only there, and on another site its levels may differ. Of the six sites that Se has, only three were calculated.", "Aligned by the mean electrostatic potential, HSE06's valence-band top lies 0.58 eV below r²SCAN's, and its conduction-band bottom 0.17 eV above r²SCAN's, whose gap is 0.20 eV with the supercell's settings. Unless it is said below, a deep level stays put while those edges move, so its depth changes by that edge's shift.", "The defect is neutral at every Fermi level, with no level in the gap. No negative state was found to be stable in the gap (though the crossing (0/−1) lies only 0.48 eV inside the conduction band).", "At a charge of 0, its 2 nearest Cu (at first 2.42 Å away) move about 0.55 Å outwards, and its 2 nearest In (at first 2.61 Å away) move about 0.5 Å inwards.", "These energies put the crystal 4 meV per atom above its competing phases of other formulas, which is within the functional's error, so it is taken as level with them, which narrows the chemical potentials' range or fixes them."]}, "run_times": {"this_property": ["Our DFT code, r²SCAN single point (24 atoms, 18 k-points): 31 s on 4 vCPUs (AMD EPYC).", "Our DFT code, HSE06 single point, 2 runs (24 atoms, 30 k-points): 5.0 to 5.2 min each on 32 vCPUs (AMD EPYC).", "Our DFT code, HSE06 single point with band energies (24 atoms, 30 k-points, bands at 5 k-points): 8.4 min on 32 vCPUs (AMD EPYC).", "Our DFT code, r²SCAN single point with band energies (24 atoms, 45 k-points, bands at 4 k-points): 22 s on 16 vCPUs (AMD EPYC).", "Our DFT code, r²SCAN DFPT permittivity and Born charges with their ground state (24 atoms, 18 k-points): 20 min on 16 vCPUs (AMD EPYC).", "Our DFT code, r²SCAN DFPT Γ-point phonons with their ground state (24 atoms, 18 k-points): 3.8 min on 16 vCPUs (AMD EPYC).", "pydefect, finite-size charge corrections, 13 runs: 2 s each on 4 vCPUs (AMD EPYC), summing to 26 s.", "Its runs, timed or not, include those on the perfect crystal, and any on an element, but not those behind its hull of competing phases."]}}